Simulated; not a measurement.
{"formula": "VPt2", "space_group": "Immm", "property": "relaxed structure and ground state", "method": {"name": "r²SCAN", "program": "dft", "spin_orbit_shift_from": {"band gap": "r²SCAN+SOC", "formation energy": "r²SCAN+SOC"}, "in_general": "The crystal is relaxed with density functional theory in a plane-wave PAW code, using r²SCAN, a meta-GGA functional, with spin. DFT starts from a learned potential's guess (PET-MAD or PET-OMat) where that lies near the starting structure, and from the starting structure too where the guess goes far. A few collinear magnetic orders are tried wherever a moment survives, and the relaxation keeps the starting symmetry unless such an order lowers it. All this is at 0 K, for perfectly ordered crystals, without zero-point energy, spin–orbit coupling, a Hubbard U or long-range dispersion forces.", "caveats": ["In our tests r²SCAN made most magnetic metals' net moments too large, a few by over half. A weak moment can be several times too large, and even a large one may not be real."]}, "notes": ["In our tests r²SCAN made most magnetic metals' net moments too large, a few by over half. A weak moment can be several times too large, and even a large one may not be real."], "values": {"volume_Å3_per_atom": 14.55, "density_g_per_cm3": 16.78, "formation_energy_eV_per_atom": -0.615, "cohesive_energy_eV_per_atom": 5.96, "band_gap_eV": 0.0, "formation_energy_with_spin_orbit_eV_per_atom": -0.598, "band_gap_with_spin_orbit_eV": 0.0, "magnetic_order": "antiferromagnetic", "net_spin_moment_μB_per_formula_unit": 0.0, "largest_atomic_spin_moment_μB": 1.1}, "structure": {"cell": {"a": 2.73, "b": 3.823, "c": 8.363}, "sites": [["V", "2a", 0, 0, 0], ["Pt", "4i", 0, 0, 0.3383]], "relaxed_in": "r²SCAN", "starting_structure": "a measured one from the Crystallography Open Database", "before_relaxation": {"space_group": "Immm", "cell": {"a": 2.73, "b": 3.8, "c": 8.323}, "sites": [["V", "2a", 0, 0, 0], ["Pt", "4i", 0, 0, 0.341]]}}, "measured": ["Measured at an unlisted temperature: a = 2.730 Å, b = 3.800 Å and c = 8.323 Å (Giessen and Grant, Journal of the Less-Common Metals 8, 114, 1965; COD 1538092). The relaxed volume is 1.1% larger. In the measured cell, the relaxed fractional coordinates put every atom within 0.03 Å of its measured place."], "notes_on_the_results": {"notes": ["Relaxed VPt₂: space group Immm, 3 atoms in the primitive cell, 14.55 Å³ per atom, 16.78 g/cm³", "Neighbours: V has 10 Pt (8 at 2.71 and 2 at 2.83 Å) and 2 V at 2.73 Å [cuboctahedron]. Pt has 7 Pt (1 at 2.70, 2 at 2.73 and 4 at 2.77 Å) and 5 V (4 at 2.71 and 1 at 2.83 Å) [cuboctahedron].", "Formation energy: −0.615 eV per atom, from bcc V (space group Im-3m) and fcc Pt (space group Fm-3m).", "Cohesive energy: 5.96 eV per atom, from free atoms. The elements' own are V 4.67, Pt 5.68. The calculated values leave out spin–orbit coupling.", "Magnetism: antiferromagnetic, with no net moment. Spins are opposed in all of the V–V pairs at 2.73 Å and in all at 3.82 Å. The spins form alternating (110) layers, 2.2 Å apart. The moments within atomic spheres, whose radii are about 0.4 of each atom's shortest bond and so grow with it, are V ±1.10, Pt ±0.06 μB. A first search missed these moments, which only some starts reach. DFT often gives such a metal moments that the real one lacks, so these may not be real.", "This is the lowest state found from eight collinear starts. On the structure relaxed from parallel spins, rougher runs with fewer k-points give the states these energies in meV per V, by the share of V–V pairs that are opposed: this order (all at 2.72 Å and all at 3.81 Å), −44; all at 2.72 Å and none at 3.81 Å, −29; no moments, 0. With each relaxed and with the full k-points, this state lies 49 meV per V below the state without moments.", "Band gap (r²SCAN): none, so it is a metal. The density of states at the Fermi level, averaged over about 0.1 eV, is 0.55 per eV per atom.", "In r²SCAN it is a metal with spin–orbit coupling and without it. The coupling lowers the density of states at the Fermi level by 0.02 per eV per atom, to 0.53.", "Spin moments in μB with the coupling (and without it, on the same k-mesh), started from the ground state's own along c: V 1.10 (1.13). Orbital moments aren't counted.", "In r²SCAN the coupling raises the formation energy by 0.017 eV per atom, to −0.598."]}, "run_times": {"this_calculation": ["r²SCAN single point, 13 runs: from 6 s (3 atoms, 960 k-points, light settings) to 65 s (6 atoms, 480 k-points, spin-polarised, light settings) on 4 vCPUs (Intel Xeon), summing to 4.2 min.", "r²SCAN single point (6 atoms, 972 k-points, spin-polarised): 35 s on 16 vCPUs (Intel Xeon).", "r²SCAN relaxation, 4 runs (3 atoms, 960 k-points, spin-polarised, 6 steps): 21 to 24 s each on 4 vCPUs (Intel Xeon), summing to 90 s.", "r²SCAN relaxation, 5 runs: from 12 s (6 atoms, 8×8×8 k-mesh, spin-polarised, 6 steps) to 38 s (3 atoms, 4,608 k-points, spin-polarised, 6 steps) on 16 vCPUs, summing to 1.7 min.", "r²SCAN single point with band energies (6 atoms, 972 k-points, bands at 654 k-points, spin-polarised): 25 s on 16 vCPUs (Intel Xeon).", "r²SCAN single point with density of states (6 atoms, 6×6×6 k-mesh, 12×12×12 k-mesh for the density of states, spin-polarised): 9 s on 16 vCPUs (Intel Xeon).", "r²SCAN+SOC single point with density of states (6 atoms, 6×6×6 k-mesh, 12×12×12 k-mesh for the density of states): 77 s on 16 vCPUs (AMD EPYC).", "Together these used 89 vCPU-minutes."]}}